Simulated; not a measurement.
{"formula": "PdAuGe2", "space_group": "P2_1/m", "property": "orbital make-up of the electronic states", "method": {"name": "r²SCAN, with Löwdin's projections of the states", "program": "our DFT code", "known_error": "In our tests on 61 crystals, our DFT code and VASP agreed within 0.05 eV on a centre and 1 point on a share nine times in ten, but another choice of orbitals often changes a share by 10 to 60% of itself, and typically moves a centre by 0.1 eV, or by 0.3 for an early metal's d and 0.7 for a metal's p."}, "notes": ["Our DFT code projects the states on free atoms' orbitals, made orthogonal by Löwdin's method, and our own script averages over energy, so counts and shares are approximate.", "A shell's centre is the mean energy of the middle 80% of its filled states, over all its element's atoms, and its marks are the means around their 10% and 90% points. Its count includes its share of the bonds, so a formally empty shell has one too.", "Energies are from the Fermi level, and states are counted down to −12 eV, or −17 for Ge 4s and Ge 4p. A shell may have gaps between its marks, so its centre is a mean and needn't be a level. Weight in a distant band can pull a mark far out, and the centre too.", "Densities of states are of both spins, and are converged to about 5%, except beside narrow peaks and in dips. Those at the Fermi level are averaged over about 0.1 eV, so beside a steep edge they take in its tail.", "The rest of the states lies in shells that aren't named, such as most elements' outer s, or in no orbital, as between the atoms. Most metals' empty p shells aren't projected on, so their neighbours' counts and shares take in part of that weight.", "These states are calculated without spin–orbit coupling, which would split Au 5d."], "caution": "The crystal's structure or ground state is in some doubt; see the notes after the results.", "structure": {"cell": {"a": 5.707, "b": 3.378, "c": 7.428, "beta": 102.05}, "sites": [["Pd", "2e", -0.0441, 0.25, 0.3308], ["Au", "2e", 0.7853, 0.25, 0.8978], ["Ge", "2e", 0.3202, 0.25, 0.8493], ["Ge", "2e", 0.6755, 0.25, 0.5423]], "relaxed_in": "r²SCAN", "starting_structure": "a calculated one from the Alexandria database"}, "values": {"filled_shells": {"Pd 4d": {"electrons_per_atom": 9.3, "centre_eV": -3.72, "lower_mark_eV": -5.7, "upper_mark_eV": -2.1}, "Au 5d": {"electrons_per_atom": 9.6, "centre_eV": -5.11, "lower_mark_eV": -6.5, "upper_mark_eV": -3.3}, "Ge 4s": {"electrons_per_atom": 1.6, "centre_eV": -8.56, "lower_mark_eV": -11.5, "upper_mark_eV": -2.1}, "Ge 4p": {"electrons_per_atom": 2.6, "centre_eV": -3.94, "lower_mark_eV": -8.2, "upper_mark_eV": -0.7}}, "states_at_the_fermi_level_per_eV_per_atom": 0.29, "mean_states_per_eV_per_atom_in_ranges_from_the_fermi_level": {"−1.5 to 0 eV": 0.37, "−0.3 to 0 eV": 0.32, "0 to 0.3 eV": 0.29, "0 to 1.5 eV": 0.36}, "shares_at_the_fermi_level_percent": {"Ge 4p": 53, "Pd 4d": 15, "Ge 4s": 12, "Au 5d": 8, "the rest": 11}, "states_at_the_fermi_level_per_eV_per_atom_of_its_element": {"Pd 4d": 0.17, "Au 5d": 0.094, "Ge 4s": 0.071, "Ge 4p": 0.31}}, "ground_state": {"method": "r²SCAN", "program": "our DFT code", "energy_above_hull_meV_per_atom": 121, "magnetic_order": "none"}, "notes_on_the_results": {"notes": ["Within 1.5 eV of the Fermi level the density of states, per eV and atom and averaged over about 0.1 eV, is highest (0.42) at −1.30 eV. Within 1.5 eV of the Fermi level it is lowest (0.27) at +0.05 eV.", "The remaining notes are on the crystal's structure and ground state.", "The crystal's relaxation moved far from the starting structure.", "Another structure of this formula, one built by analogy with a form of PdAuSn₂, in space group P-3m1, lies 28 meV per atom below the crystal."]}, "run_times": {"this_property": ["Our DFT code, r²SCAN single point with density of states (8 atoms, 385 k-points, 2,052-point k-mesh for the density of states): 44 s on 16 vCPUs (Intel Xeon)."]}}